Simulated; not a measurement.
{"formula": "Sr4CuRu3O12", "space_group": "I4/mmm", "property": "Mössbauer parameters", "of": {"nucleus": "99Ru"}, "method": {"name": "r²SCAN", "program": "dft", "known_error": "In our tests its isomer shifts missed 11 measured ones by 0.06 mm/s on average, of a range of 1.9."}, "notes": ["The hyperfine field rests on the calculated magnetic order, leaves out its orbital and dipolar parts, which can be as large, and isn't given as a value. In our tests on two oxides, with parallel spins, it was 0.9 and 2.9 times the measured one.", "The isomer shift is against Ru metal, from the density at the nucleus by a straight line that is fitted to the measured shifts of 11 sites. Four of those are complex ions, which we calculated in salts of our own choice. We haven't compared this nucleus's calculated couplings with measured ones.", "The gradients are those of the magnetic state, whose order, uneven filling of the orbitals or slight distortion can give a site a gradient or an asymmetry that the structure's symmetry forbids.", "The gradient at Ru depends on how its open d shell is filled, which spin–orbit coupling, left out here, can change. In our tests on four salts of Fe with nearly degenerate d orbitals, the splittings were mostly 1.6 to 3 times too large.", "The remaining notes are on the crystal's structure and ground state.", "r²SCAN+U can choose the wrong magnetic order, or give one to a crystal that really has none.", "With a U, an order of the d orbitals can distort a crystal far more than it really does."], "caution": "The crystal's structure or ground state is in some doubt; see the notes after the results.", "values": {"sites": {"Ru1": {"isomer_shift_mm_per_s": -0.29, "quadrupole_coupling_mm_per_s": -0.29, "Vzz_1e21_V_per_m2": -3.78, "asymmetry": 0, "Vzz_axis": "along c (towards a neighbouring O)", "contact_hyperfine_field_T": null}, "Ru2": {"isomer_shift_mm_per_s": -0.05, "quadrupole_coupling_mm_per_s": -1.06, "Vzz_1e21_V_per_m2": -13.7, "asymmetry": 0.18, "Vzz_axis": "at right angles to c (towards a neighbouring O)", "contact_hyperfine_field_T": null}}, "mean_isomer_shift_mm_per_s": -0.13}, "structure": {"cell": {"a": 7.971, "c": 7.69}, "sites": [["Sr", "8f", 0.25, 0.25, 0.25], ["Cu", "2a", 0, 0, 0], ["Ru", "2b", 0, 0, 0.5], ["Ru", "4c", 0, 0.5, 0], ["O", "4d", 0, 0.5, 0.25], ["O", "4e", 0, 0, 0.2528], ["O", "8i", 0.2596, 0, 0], ["O", "8j", 0.247, 0.5, 0]], "relaxed_in": "r²SCAN+U (U = 3 eV on Cu)", "starting_structure": "a calculated one from the Alexandria database"}, "ground_state": {"method": "r²SCAN+U", "program": "dft", "energy_above_hull_meV_per_atom": 34, "magnetic_order": "antiferromagnetic"}, "notes_on_the_results": {"notes": ["The parameters are for atoms at rest. Velocities are for the γ ray of 89.4 keV. They are calculated without the U, on the structure and in the magnetic order that r²SCAN+U gave. The coupling is eQVzz, for the excited level's tabulated quadrupole moment Q of +231 mb (Stone, IAEA, INDC(NDS)-0833, 2021). A site's number counts its element's sites in the structure's order.", "At Ru1, a coarser mesh of k-points changes the quadrupole coupling by 0.02 mm/s.", "At Ru1 the calculation gives a contact hyperfine field of size 39.2 T.", "At Ru2 the calculation gives a contact hyperfine field of size 46.8 T.", "By Löwdin's projections, Ru1's d orbitals hold 6.18 electrons, and dxy + dx²−y² − (dxz + dyz)/2 − dz² is +0.29, with z along the axis of Vzz; Ru2's d orbitals hold 6.05 electrons, and dxy + dx²−y² − (dxz + dyz)/2 − dz² is −0.15, with z along the axis of Vzz. These counts move charge from anions to cations, so they compare only between sites with like neighbours, and to about 0.03 electron. A positive imbalance makes Vzz more positive, but uneven p orbitals, which aren't counted, often outweigh it.", "The remaining notes are on the crystal's structure and ground state.", "The crystal's relaxation began in space group Im-3m with 20 atoms in the primitive cell, and didn't keep that symmetry.", "Against the structure on which the magnetic orders were first compared, the lowest one's relaxation strains the crystal by up to 1.5%.", "The electrons with a U may settle in several states, and this is the lowest that a search found in this cell.", "The crystal comes out as a metal with its U, which suits insulators: a U favours moments, and an order of charges or orbitals that would open a gap can be missed.", "The ground state leaves out spin–orbit coupling, which is strong on Ru, and can change or remove the moments, and with them the order and any gap."]}, "run_times": {"this_property": ["r²SCAN single point (40 atoms, 3×3×3 k-mesh, spin-polarised): 2.5 min on 4 vCPUs (Intel Xeon).", "r²SCAN single point, 2 runs (40 atoms, 200 k-points, spin-polarised): 56 to 70 s each on 16 vCPUs (AMD EPYC).", "r²SCAN single point with electric field gradients, 2 runs (40 atoms, spin-polarised): 47 s (108 k-points) and 3.4 min (200 k-points) on 16 vCPUs.", "Together these used 1.8 vCPU-hours."]}}